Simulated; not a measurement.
{"material": "amorphous Ta₀.₈Hf₀.₂O₂.₄ on GaN", "family": "amorphous insulators on GaN and silicon carbide", "design": {"channel": "GaN", "host": "Ta", "guest": "Hf", "share": 0.2, "nitrogen": 0}, "what": "one cell of amorphous Ta₀.₈Hf₀.₂O₂.₄", "formula": "Hf6Ta24O72", "method": "Quenched from the melt with the learned potential PET-MAD, which also gave the vibrations, and relaxed with its cell in r²SCAN (our DFT code). The gap with vibrations is from one snapshot, so its difference from the gap at rest is noisy. A gap is at Γ. It passes over one filled level for every 20 anions, and up to as many empty ones that are spread over fewer than ten atoms. The optical permittivity is from r²SCAN in VASP.", "check_against_measurements": {"summary": "Barriers for holes were compared with 18 photoemission values from three groups, mostly of simple oxides on GaN. A change of insulator within one group's values was 0.63 eV off, against 1.03 eV for predicting no change, but among the metal oxides alone it was hardly better than predicting no change. Barriers for electrons failed the same check (1.6 eV off, no better than no change), and oxynitrides, the interface's own dipole and the other properties are unchecked.", "properties": {"barrier for holes": {"bar": "missed, with an error in a change of 0.63 eV, where 0.5 was allowed and predicting no change gives 1.03", "least_change_taken_as_resolved": "0.65 eV"}}, "failed": {"barrier for electrons": "an error in a change of 1.63 eV, against a bar of 0.50 and 1.60 for predicting no change"}}, "known_limit": "Against 12 measured cases on GaN and SiC, ten of this method's conduction edges were within about 0.8 eV, as often high as low. MgO's was about 3 eV too low, and that of an oxide of Al and Ti 1.5 eV too high. So a change in the barrier for electrons between insulators was no better than predicting none.", "caveats": ["By our own rule, a cell is partly crystallised if its cations' strongest Bragg peak is over half a perfect crystal's. Glassy ones have 0.15 to 0.4 of it, and some lie between.", "The hybrid's gaps of these glasses can miss those of real films by about 2 eV either way. Silica's is 9.9 eV against a measured 8.9 (Afanas'ev and Stesmans, 2000), and MgO's barriers on GaN are 2.3 eV for holes and 0.1 for electrons, against a measured 1.2 and 2.8 (Supardan and colleagues, 2019)."], "quench_ps": 13.8, "partly_crystallised": false, "density_g_cm3": 6.773, "optical_permittivity_zz": 3.554, "gap_ev": {"r2scan": 4.284, "hse06": 5.36, "dielectric_dependent_pbe0": 6.425, "dielectric_dependent_pbe0_with_vibrations": 5.999}, "cations": {"Hf": {"anions_around": 5.5, "median_bond_angstrom": 2.052}, "Ta": {"anions_around": 5.458, "median_bond_angstrom": 1.936}}, "largest_force_left_ev_angstrom": 0.025, "structure_from_learned_potential": {"lattice_angstrom": [[11.709, 0.0, 0.0], [0.0, 11.709, 0.0], [0.0, 0.0, 11.709]], "sites_fractional": [["Hf", 0.0904, 0.1407, 0.1851], ["O", 0.8992, 0.5516, 0.4248], ["Ta", 0.8484, 0.5437, 0.0125], ["O", 0.4376, 0.5076, 0.3718], ["Ta", 0.3748, 0.2306, 0.1888], ["O", 0.1981, 0.5469, 0.1483], ["O", 0.3696, 0.3938, 0.209], ["Ta", 0.3234, 0.5558, 0.2495], ["O", 0.4115, 0.6554, 0.1725], ["O", 0.7622, 0.0784, 0.7954], ["O", 0.0023, 0.294, 0.8687], ["Ta", 0.879, 0.0295, 0.3785], ["O", 0.598, 0.9405, 0.9121], ["O", 0.8308, 0.326, 0.7242], ["O", 0.241, 0.5742, 0.8828], ["Ta", 0.3838, 0.4748, 0.8425], ["Ta", 0.509, 0.8648, 0.199], ["Ta", 0.1415, 0.7852, 0.3464], ["Hf", 0.2979, 0.9162, 0.7289], ["Hf", 0.9163, 0.8117, 0.1178], ["O", 0.8352, 0.6087, 0.8344], ["O", 0.8352, 0.6669, 0.1176], ["O", 0.8635, 0.4169, 0.1109], ["O", 0.3758, 0.1684, 0.0444], ["O", 0.2448, 0.7715, 0.0466], ["O", 0.8132, 0.282, 0.5027], ["O", 0.2435, 0.6624, 0.3478], ["O", 0.5365, 0.4037, 0.7847], ["O", 0.0322, 0.2584, 0.0901], ["Hf", 0.6976, 0.4904, 0.7881], ["O", 0.5525, 0.2729, 0.4195], ["O", 0.511, 0.163, 0.8557], ["Ta", 0.9966, 0.0121, 0.6262], ["Ta", 0.5761, 0.1314, 0.3448], ["O", 0.3693, 0.294, 0.6011], ["O", 0.4097, 0.1002, 0.2817], ["O", 0.4297, 0.8508, 0.3351], ["Ta", 0.195, 0.6005, 0.7075], ["Ta", 0.9057, 0.2991, 0.9964], ["O", 0.8348, 0.0409, 0.5496], ["Ta", 0.4712, 0.2511, 0.7238], ["O", 0.3604, 0.108, 0.7035], ["O", 0.1737, 0.9115, 0.862], ["Ta", 0.798, 0.4382, 0.4973], ["O", 0.8451, 0.7012, 0.5994], ["O", 0.3668, 0.9732, 0.8895], ["O", 0.5985, 0.983, 0.2392], ["O", 0.8315, 0.1612, 0.0051], ["O", 0.6258, 0.0997, 0.043], ["Ta", 0.2452, 0.9193, 0.9999], ["O", 0.2227, 0.2207, 0.2398], ["O", 0.2685, 0.1196, 0.4559], ["O", 0.9589, 0.1575, 0.6836], ["O", 0.3393, 0.3276, 0.8331], ["O", 0.7359, 0.8163, 0.7892], ["Ta", 0.9892, 0.6164, 0.5449], ["O", 0.9542, 0.8914, 0.721], ["O", 0.6066, 0.2163, 0.6519], ["O", 0.1457, 0.0091, 0.0916], ["Ta", 0.7419, 0.0319, 0.9446], ["Ta", 0.8746, 0.7439, 0.7459], ["O", 0.8333, 0.9204, 0.0115], ["O", 0.0567, 0.7688, 0.219], ["O", 0.946, 0.4584, 0.6022], ["O", 0.5095, 0.04, 0.4595], ["O", 0.5423, 0.2564, 0.2162], ["O", 0.3241, 0.9112, 0.5528], ["O", 0.026, 0.6651, 0.71], ["Ta", 0.5536, 0.6114, 0.0682], ["O", 0.1053, 0.4576, 0.7512], ["Ta", 0.4859, 0.0596, 0.9713], ["Hf", 0.7782, 0.1818, 0.6505], ["O", 0.6863, 0.4539, 0.3794], ["Ta", 0.5485, 0.4085, 0.3138], ["O", 0.2377, 0.7545, 0.7109], ["Ta", 0.2531, 0.1793, 0.6001], ["O", 0.0408, 0.7534, 0.4648], ["O", 0.7345, 0.1087, 0.3585], ["O", 0.7956, 0.4054, 0.9153], ["Ta", 0.0046, 0.3411, 0.712], ["O", 0.4111, 0.9395, 0.0905], ["O", 0.2177, 0.9246, 0.3336], ["Ta", 0.3577, 0.9793, 0.4194], ["O", 0.5966, 0.6312, 0.7704], ["O", 0.5841, 0.4935, 0.179], ["O", 0.3465, 0.5382, 0.6969], ["O", 0.4602, 0.8442, 0.7327], ["O", 0.125, 0.2731, 0.6178], ["O", 0.5056, 0.7341, 0.9576], ["O", 0.6771, 0.5711, 0.9759], ["Hf", 0.1399, 0.6329, 0.012], ["O", 0.6087, 0.7466, 0.1575], ["O", 0.4468, 0.513, 0.986], ["Ta", 0.5733, 0.7819, 0.8212], ["O", 0.9693, 0.134, 0.3015], ["O", 0.8751, 0.9125, 0.2734], ["O", 0.158, 0.0346, 0.6555], ["O", 0.0166, 0.9816, 0.4679], ["O", 0.0039, 0.5318, 0.9786], ["O", 0.0183, 0.7578, 0.9964], ["O", 0.7116, 0.4903, 0.618], ["O", 0.1473, 0.5729, 0.553]]}, "structure_after_r2scan": {"lattice_angstrom": [[11.6, 0.224, -0.007], [0.224, 11.329, -0.071], [-0.007, -0.071, 12.254]], "sites_fractional": [["Hf", 0.0947, 0.138, 0.2029], ["O", 0.9256, 0.5118, 0.4322], ["Ta", 0.8699, 0.5609, 0.9882], ["O", 0.4497, 0.5471, 0.3677], ["Ta", 0.3747, 0.2456, 0.1879], ["O", 0.2134, 0.5666, 0.1473], ["O", 0.3752, 0.4124, 0.2318], ["Ta", 0.3297, 0.5893, 0.2564], ["O", 0.4207, 0.6844, 0.1765], ["O", 0.7549, 0.0595, 0.7855], ["O", 0.0005, 0.2716, 0.8731], ["Ta", 0.8764, 0.0481, 0.3734], ["O", 0.5941, 0.9259, 0.9007], ["O", 0.8146, 0.3129, 0.7361], ["O", 0.2559, 0.5625, 0.8819], ["Ta", 0.4226, 0.487, 0.8416], ["Ta", 0.5123, 0.8661, 0.2077], ["Ta", 0.1216, 0.8181, 0.367], ["Hf", 0.2833, 0.9125, 0.7312], ["Hf", 0.926, 0.8386, 0.1176], ["O", 0.8305, 0.5961, 0.818], ["O", 0.8708, 0.6841, 0.0985], ["O", 0.9228, 0.4351, 0.0772], ["O", 0.3858, 0.181, 0.0479], ["O", 0.2776, 0.7682, 0.9968], ["O", 0.8063, 0.2761, 0.5161], ["O", 0.2382, 0.6933, 0.3446], ["O", 0.5574, 0.3755, 0.7879], ["O", 0.9876, 0.2066, 0.1021], ["Hf", 0.707, 0.4642, 0.7797], ["O", 0.537, 0.2912, 0.4164], ["O", 0.5069, 0.1373, 0.8555], ["Ta", 0.9894, 0.9944, 0.6115], ["Ta", 0.5692, 0.1428, 0.3427], ["O", 0.3615, 0.2874, 0.6174], ["O", 0.3995, 0.1175, 0.2824], ["O", 0.4332, 0.854, 0.3412], ["Ta", 0.1982, 0.5835, 0.723], ["Ta", 0.9027, 0.2888, 0.9911], ["O", 0.8351, 0.0378, 0.5361], ["Ta", 0.4646, 0.234, 0.7366], ["O", 0.3453, 0.0948, 0.7109], ["O", 0.1429, 0.9312, 0.8421], ["Ta", 0.796, 0.4352, 0.5017], ["O", 0.8444, 0.6762, 0.5796], ["O", 0.3409, 0.9696, 0.9006], ["O", 0.5976, 0.9898, 0.2539], ["O", 0.7912, 0.1765, 0.9784], ["O", 0.6137, 0.0745, 0.0436], ["Ta", 0.2006, 0.913, 0.9809], ["O", 0.2127, 0.2512, 0.2095], ["O", 0.2684, 0.1308, 0.4596], ["O", 0.9516, 0.1408, 0.6797], ["O", 0.3627, 0.3369, 0.8355], ["O", 0.7134, 0.7868, 0.7596], ["Ta", 0.0075, 0.5903, 0.5458], ["O", 0.9376, 0.8776, 0.7013], ["O", 0.5962, 0.1966, 0.6518], ["O", 0.154, 0.0149, 0.1002], ["Ta", 0.7296, 0.0279, 0.9325], ["Ta", 0.8635, 0.7259, 0.7188], ["O", 0.8383, 0.9251, 0.9962], ["O", 0.0404, 0.7962, 0.2451], ["O", 0.9357, 0.445, 0.6207], ["O", 0.5051, 0.0522, 0.4559], ["O", 0.5459, 0.2636, 0.2189], ["O", 0.3288, 0.9093, 0.5545], ["O", 0.0213, 0.6502, 0.7025], ["Ta", 0.565, 0.6176, 0.0729], ["O", 0.1008, 0.4405, 0.7655], ["Ta", 0.4693, 0.0465, 0.9794], ["Hf", 0.7666, 0.1676, 0.6531], ["O", 0.6909, 0.4585, 0.3836], ["Ta", 0.5487, 0.4243, 0.3154], ["O", 0.2229, 0.7465, 0.7174], ["Ta", 0.2492, 0.1744, 0.6026], ["O", 0.0555, 0.7295, 0.4806], ["O", 0.733, 0.1327, 0.3558], ["O", 0.7977, 0.4112, 0.9216], ["Ta", 0.9985, 0.3292, 0.7205], ["O", 0.4234, 0.9385, 0.0986], ["O", 0.2146, 0.9484, 0.3398], ["Ta", 0.359, 0.9798, 0.4269], ["O", 0.5658, 0.5945, 0.7991], ["O", 0.5926, 0.4984, 0.1818], ["O", 0.3548, 0.537, 0.7031], ["O", 0.4428, 0.8277, 0.7445], ["O", 0.1135, 0.2652, 0.6219], ["O", 0.505, 0.7341, 0.9644], ["O", 0.6995, 0.5994, 0.9948], ["Hf", 0.1681, 0.6395, 0.0088], ["O", 0.6243, 0.7547, 0.1588], ["O", 0.4625, 0.5124, 0.9911], ["Ta", 0.5618, 0.7701, 0.8273], ["O", 0.9868, 0.1505, 0.3333], ["O", 0.8727, 0.9513, 0.2513], ["O", 0.1494, 0.0185, 0.6355], ["O", 0.0096, 0.9482, 0.4526], ["O", 0.018, 0.5972, 0.9409], ["O", 0.0681, 0.8084, 0.0261], ["O", 0.7059, 0.4893, 0.6191], ["O", 0.1601, 0.5351, 0.573]]}, "run_times": ["r²SCAN and HSE06 on the channel's crystal in our DFT code (4 atoms): 11 s on 16 vCPUs (Intel Xeon).", "melt, quench and vibrations of the glass with PET-MAD, 6 runs (102 atoms): 1,448 to 2,273 s each on 4 vCPUs (AMD EPYC).", "r²SCAN relaxation of the glass in our DFT code, 6 runs (102 atoms): 154 to 651 s each on 16 vCPUs (AMD EPYC, Intel Xeon).", "levels of the glass in our DFT code, once with HSE06 and twice with dielectric-dependent PBE0, 6 runs (102 atoms): 283 to 591 s each on 16 vCPUs (AMD EPYC, Intel Xeon).", "melt and quench of the insulator on the channel with PET-MAD, 10 runs (279 atoms): 979 to 2,187 s each on 16 vCPUs (AMD EPYC, Intel Xeon).", "r²SCAN relaxation of the stack in our DFT code, 10 runs (369 atoms): 374 to 699 s each on 16 vCPUs (AMD EPYC)."]}